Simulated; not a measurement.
{"material": "amorphous Sn₀.₇Hf₀.₃O₂ on GaN", "family": "amorphous insulators on GaN and silicon carbide", "design": {"channel": "GaN", "host": "Sn", "guest": "Hf", "share": 0.3, "nitrogen": 0}, "what": "one periodic stack of amorphous Sn₀.₇Hf₀.₃O₂ and GaN(0001), with two interfaces", "formula": "Ga120Hf11Sn26H18N120O83", "method": "Quenched from the melt with the learned potential PET-MAD, and partly relaxed in r²SCAN with the channel's inner planes held. The barriers use this stack's line-up, HSE06 edges for the channel, and dielectric-dependent PBE0 edges for the vibrating glass. The channel is two mirrored halves, whose backs are capped with hydrogen and face each other across a gap.", "check_against_measurements": {"summary": "Barriers for holes were compared with 18 photoemission values from three groups, mostly of simple oxides on GaN. A change of insulator within one group's values was 0.63 eV off, against 1.03 eV for predicting no change, but among the metal oxides alone it was hardly better than predicting no change. Barriers for electrons failed the same check (1.6 eV off, no better than no change), and oxynitrides, the interface's own dipole and the other properties are unchecked.", "properties": {"barrier for holes": {"bar": "missed, with an error in a change of 0.63 eV, where 0.5 was allowed and predicting no change gives 1.03", "least_change_taken_as_resolved": "0.65 eV"}}, "failed": {"barrier for electrons": "an error in a change of 1.63 eV, against a bar of 0.50 and 1.60 for predicting no change"}}, "known_limit": "Against 12 measured cases on GaN and SiC, ten of this method's conduction edges were within about 0.8 eV, as often high as low. MgO's was about 3 eV too low, and that of an oxide of Al and Ti 1.5 eV too high. So a change in the barrier for electrons between insulators was no better than predicting none.", "caveats": ["By our own rule, a cell is partly crystallised if its cations' strongest Bragg peak is over half a perfect crystal's. Glassy ones have 0.15 to 0.4 of it, and some lie between.", "The hybrid's gaps of these glasses can miss those of real films by about 2 eV either way. Silica's is 9.9 eV against a measured 8.9 (Afanas'ev and Stesmans, 2000), and MgO's barriers on GaN are 2.3 eV for holes and 0.1 for electrons, against a measured 1.2 and 2.8 (Supardan and colleagues, 2019)."], "quench_ps": 13.8, "partly_crystallised": false, "strongest_bragg_peak_of_the_cations": 0.267, "barriers_ev": {"electrons": -1.351, "holes": 2.118}, "r2scan_gap_at_one_k_point_ev": 1.138, "largest_force_left_ev_angstrom": 0.123, "structure_from_learned_potential": {"lattice_angstrom": [[9.567, 5.524, 0.0], [-9.567, 5.524, 0.0], [0.0, 0.0, 47.001]], "sites_fractional": [["Ga", 0.0011, 0.4975, 0.5981], ["Ga", 0.1697, 0.8326, 0.5954], ["Ga", 0.998, 0.9941, 0.5979], ["Ga", 0.1695, 0.331, 0.5975], ["Ga", 0.3322, 0.6628, 0.5958], ["Ga", 0.3364, 0.1665, 0.597], ["Ga", 0.5038, 0.4971, 0.5971], ["Ga", 0.6709, 0.8276, 0.5977], ["Ga", 0.5074, 0.9997, 0.5965], ["Ga", 0.6688, 0.329, 0.5964], ["Ga", 0.8339, 0.6593, 0.5962], ["Ga", 0.8328, 0.1615, 0.6], ["N", 0.1668, 0.6652, 0.5824], ["N", 0.3398, 0.0015, 0.5831], ["N", 0.1654, 0.1619, 0.584], ["N", 0.3363, 0.4978, 0.5832], ["N", 0.5035, 0.8289, 0.5836], ["N", 0.501, 0.33, 0.5827], ["N", 0.6686, 0.6629, 0.5829], ["N", 0.8346, 0.9961, 0.5837], ["N", 0.6709, 0.1634, 0.5829], ["N", 0.8358, 0.4959, 0.5827], ["N", 0.0003, 0.8293, 0.5832], ["N", 0.0004, 0.3279, 0.5846], ["Ga", 0.166, 0.666, 0.5416], ["Ga", 0.3348, 0.0009, 0.5418], ["Ga", 0.1661, 0.166, 0.5423], ["Ga", 0.3339, 0.4996, 0.5419], ["Ga", 0.5008, 0.8327, 0.5421], ["Ga", 0.5002, 0.3329, 0.5418], ["Ga", 0.6667, 0.6664, 0.5418], ["Ga", 0.8336, 0.0, 0.5425], ["Ga", 0.6678, 0.1664, 0.542], ["Ga", 0.834, 0.4995, 0.5418], ["Ga", 0.9998, 0.8329, 0.5419], ["Ga", 0.9994, 0.3321, 0.5429], ["N", 0.0, 0.5, 0.5281], ["N", 0.1667, 0.8333, 0.5281], ["N", 0.0, 0.0, 0.5281], ["N", 0.1667, 0.3333, 0.5281], ["N", 0.3333, 0.6667, 0.5281], ["N", 0.3333, 0.1667, 0.5281], ["N", 0.5, 0.5, 0.5281], ["N", 0.6667, 0.8333, 0.5281], ["N", 0.5, 0.0, 0.5281], ["N", 0.6667, 0.3333, 0.5281], ["N", 0.8333, 0.6667, 0.5281], ["N", 0.8333, 0.1667, 0.5281], ["Ga", 0.0, 0.5, 0.4864], ["Ga", 0.1667, 0.8333, 0.4864], ["Ga", 0.0, 0.0, 0.4864], ["Ga", 0.1667, 0.3333, 0.4864], ["Ga", 0.3333, 0.6667, 0.4864], ["Ga", 0.3333, 0.1667, 0.4864], ["Ga", 0.5, 0.5, 0.4864], ["Ga", 0.6667, 0.8333, 0.4864], ["Ga", 0.5, 0.0, 0.4864], ["Ga", 0.6667, 0.3333, 0.4864], ["Ga", 0.8333, 0.6667, 0.4864], ["Ga", 0.8333, 0.1667, 0.4864], ["N", 0.1667, 0.6667, 0.4728], ["N", 0.3333, 1.0, 0.4728], ["N", 0.1667, 0.1667, 0.4728], ["N", 0.3333, 0.5, 0.4728], ["N", 0.5, 0.8333, 0.4728], ["N", 0.5, 0.3333, 0.4728], ["N", 0.6667, 0.6667, 0.4728], ["N", 0.8333, 1.0, 0.4728], ["N", 0.6667, 0.1667, 0.4728], ["N", 0.8333, 0.5, 0.4728], ["N", 0.0, 0.8333, 0.4728], ["N", 1.0, 0.3333, 0.4728], ["Ga", 0.1667, 0.6667, 0.4312], ["Ga", 0.3333, 1.0, 0.4312], ["Ga", 0.1667, 0.1667, 0.4312], ["Ga", 0.3333, 0.5, 0.4312], ["Ga", 0.5, 0.8333, 0.4312], ["Ga", 0.5, 0.3333, 0.4312], ["Ga", 0.6667, 0.6667, 0.4312], ["Ga", 0.8333, 1.0, 0.4312], ["Ga", 0.6667, 0.1667, 0.4312], ["Ga", 0.8333, 0.5, 0.4312], ["Ga", 0.0, 0.8333, 0.4312], ["Ga", 1.0, 0.3333, 0.4312], ["N", 0.0, 0.5, 0.4176], ["N", 0.1667, 0.8333, 0.4176], ["N", 0.0, 0.0, 0.4176], ["N", 0.1667, 0.3333, 0.4176], ["N", 0.3333, 0.6667, 0.4176], ["N", 0.3333, 0.1667, 0.4176], ["N", 0.5, 0.5, 0.4176], ["N", 0.6667, 0.8333, 0.4176], ["N", 0.5, 0.0, 0.4176], ["N", 0.6667, 0.3333, 0.4176], ["N", 0.8333, 0.6667, 0.4176], ["N", 0.8333, 0.1667, 0.4176], ["Ga", 0.0, 0.5, 0.3759], ["Ga", 0.1667, 0.8333, 0.3759], ["Ga", 0.0, 0.0, 0.3759], ["Ga", 0.1667, 0.3333, 0.3759], ["Ga", 0.3333, 0.6667, 0.3759], ["Ga", 0.3333, 0.1667, 0.3759], ["Ga", 0.5, 0.5, 0.3759], ["Ga", 0.6667, 0.8333, 0.3759], ["Ga", 0.5, 0.0, 0.3759], ["Ga", 0.6667, 0.3333, 0.3759], ["Ga", 0.8333, 0.6667, 0.3759], ["Ga", 0.8333, 0.1667, 0.3759], ["N", 0.1667, 0.6667, 0.3623], ["N", 0.3333, 1.0, 0.3623], ["N", 0.1667, 0.1667, 0.3623], ["N", 0.3333, 0.5, 0.3623], ["N", 0.5, 0.8333, 0.3623], ["N", 0.5, 0.3333, 0.3623], ["N", 0.6667, 0.6667, 0.3623], ["N", 0.8333, 1.0, 0.3623], ["N", 0.6667, 0.1667, 0.3623], ["N", 0.8333, 0.5, 0.3623], ["N", 0.0, 0.8333, 0.3623], ["N", 1.0, 0.3333, 0.3623], ["H", 0.3333, 1.0, 0.3406], ["H", 0.1667, 0.1667, 0.3406], ["H", 0.3333, 0.5, 0.3406], ["H", 0.5, 0.8333, 0.3406], ["H", 0.6667, 0.6667, 0.3406], ["H", 0.6667, 0.1667, 0.3406], ["H", 0.8333, 0.5, 0.3406], ["H", 0.0, 0.8333, 0.3406], ["H", 1.0, 0.3333, 0.3406], ["Ga", 0.9937, 0.4945, 0.9988], ["Ga", 0.163, 0.8292, 0.9988], ["Ga", 0.9973, 0.9956, 0.0011], ["Ga", 0.1644, 0.33, 0.0041], ["Ga", 0.3297, 0.6648, 0.0005], ["Ga", 0.3304, 0.1626, 0.0], ["Ga", 0.4948, 0.4976, 0.9997], ["Ga", 0.6636, 0.8313, 0.9981], ["Ga", 0.4957, 0.9945, 0.9976], ["Ga", 0.6647, 0.3326, 0.9997], ["Ga", 0.8312, 0.6663, 0.0001], ["Ga", 0.8303, 0.1626, 0.9984], ["N", 0.1613, 0.6623, 0.0129], ["N", 0.3308, 0.9968, 0.0131], ["N", 0.1655, 0.1622, 0.0148], ["N", 0.331, 0.4993, 0.0147], ["N", 0.4971, 0.8306, 0.0137], ["N", 0.4959, 0.3303, 0.0133], ["N", 0.6621, 0.6637, 0.0129], ["N", 0.8307, 0.9966, 0.0134], ["N", 0.6639, 0.1639, 0.0121], ["N", 0.8295, 0.498, 0.0142], ["N", 0.9982, 0.831, 0.0141], ["N", 0.9952, 0.3298, 0.014], ["Ga", 0.1658, 0.6661, 0.0545], ["Ga", 0.3334, 0.9993, 0.0545], ["Ga", 0.1669, 0.1654, 0.0558], ["Ga", 0.3341, 0.5009, 0.0556], ["Ga", 0.5003, 0.8335, 0.0546], ["Ga", 0.4996, 0.333, 0.0548], ["Ga", 0.6663, 0.6668, 0.0545], ["Ga", 0.8326, 0.9994, 0.0547], ["Ga", 0.6662, 0.166, 0.0541], ["Ga", 0.833, 0.4999, 0.055], ["Ga", 0.0001, 0.8329, 0.0551], ["Ga", 0.9983, 0.333, 0.0551], ["N", 0.0, 0.5, 0.0689], ["N", 0.1667, 0.8333, 0.0689], ["N", 0.0, 0.0, 0.0689], ["N", 0.1667, 0.3333, 0.0689], ["N", 0.3333, 0.6667, 0.0689], ["N", 0.3333, 0.1667, 0.0689], ["N", 0.5, 0.5, 0.0689], ["N", 0.6667, 0.8333, 0.0689], ["N", 0.5, 0.0, 0.0689], ["N", 0.6667, 0.3333, 0.0689], ["N", 0.8333, 0.6667, 0.0689], ["N", 0.8333, 0.1667, 0.0689], ["Ga", 0.0, 0.5, 0.1105], ["Ga", 0.1667, 0.8333, 0.1105], ["Ga", 0.0, 0.0, 0.1105], ["Ga", 0.1667, 0.3333, 0.1105], ["Ga", 0.3333, 0.6667, 0.1105], ["Ga", 0.3333, 0.1667, 0.1105], ["Ga", 0.5, 0.5, 0.1105], ["Ga", 0.6667, 0.8333, 0.1105], ["Ga", 0.5, 0.0, 0.1105], ["Ga", 0.6667, 0.3333, 0.1105], ["Ga", 0.8333, 0.6667, 0.1105], ["Ga", 0.8333, 0.1667, 0.1105], ["N", 0.1667, 0.6667, 0.1241], ["N", 0.3333, 1.0, 0.1241], ["N", 0.1667, 0.1667, 0.1241], ["N", 0.3333, 0.5, 0.1241], ["N", 0.5, 0.8333, 0.1241], ["N", 0.5, 0.3333, 0.1241], ["N", 0.6667, 0.6667, 0.1241], ["N", 0.8333, 1.0, 0.1241], ["N", 0.6667, 0.1667, 0.1241], ["N", 0.8333, 0.5, 0.1241], ["N", 0.0, 0.8333, 0.1241], ["N", 1.0, 0.3333, 0.1241], ["Ga", 0.1667, 0.6667, 0.1658], ["Ga", 0.3333, 1.0, 0.1658], ["Ga", 0.1667, 0.1667, 0.1658], ["Ga", 0.3333, 0.5, 0.1658], ["Ga", 0.5, 0.8333, 0.1658], ["Ga", 0.5, 0.3333, 0.1658], ["Ga", 0.6667, 0.6667, 0.1658], ["Ga", 0.8333, 1.0, 0.1658], ["Ga", 0.6667, 0.1667, 0.1658], ["Ga", 0.8333, 0.5, 0.1658], ["Ga", 0.0, 0.8333, 0.1658], ["Ga", 1.0, 0.3333, 0.1658], ["N", 0.0, 0.5, 0.1794], ["N", 0.1667, 0.8333, 0.1794], ["N", 0.0, 0.0, 0.1794], ["N", 0.1667, 0.3333, 0.1794], ["N", 0.3333, 0.6667, 0.1794], ["N", 0.3333, 0.1667, 0.1794], ["N", 0.5, 0.5, 0.1794], ["N", 0.6667, 0.8333, 0.1794], ["N", 0.5, 0.0, 0.1794], ["N", 0.6667, 0.3333, 0.1794], ["N", 0.8333, 0.6667, 0.1794], ["N", 0.8333, 0.1667, 0.1794], ["Ga", 0.0, 0.5, 0.221], ["Ga", 0.1667, 0.8333, 0.221], ["Ga", 0.0, 0.0, 0.221], ["Ga", 0.1667, 0.3333, 0.221], ["Ga", 0.3333, 0.6667, 0.221], ["Ga", 0.3333, 0.1667, 0.221], ["Ga", 0.5, 0.5, 0.221], ["Ga", 0.6667, 0.8333, 0.221], ["Ga", 0.5, 0.0, 0.221], ["Ga", 0.6667, 0.3333, 0.221], ["Ga", 0.8333, 0.6667, 0.221], ["Ga", 0.8333, 0.1667, 0.221], ["N", 0.1667, 0.6667, 0.2346], ["N", 0.3333, 1.0, 0.2346], ["N", 0.1667, 0.1667, 0.2346], ["N", 0.3333, 0.5, 0.2346], ["N", 0.5, 0.8333, 0.2346], ["N", 0.5, 0.3333, 0.2346], ["N", 0.6667, 0.6667, 0.2346], ["N", 0.8333, 1.0, 0.2346], ["N", 0.6667, 0.1667, 0.2346], ["N", 0.8333, 0.5, 0.2346], ["N", 0.0, 0.8333, 0.2346], ["N", 1.0, 0.3333, 0.2346], ["H", 0.3333, 1.0, 0.2563], ["H", 0.1667, 0.1667, 0.2563], ["H", 0.3333, 0.5, 0.2563], ["H", 0.5, 0.8333, 0.2563], ["H", 0.6667, 0.6667, 0.2563], ["H", 0.6667, 0.1667, 0.2563], ["H", 0.8333, 0.5, 0.2563], ["H", 0.0, 0.8333, 0.2563], ["H", 1.0, 0.3333, 0.2563], ["Sn", 0.3123, 0.7821, 0.8115], ["Sn", 0.8726, 0.2877, 0.7061], ["Hf", 0.0171, 0.1798, 0.941], ["O", 0.3322, 0.1573, 0.9591], ["O", 0.4903, 0.9059, 0.7912], ["Hf", 0.3438, 0.8359, 0.6576], ["O", 0.6141, 0.7311, 0.7984], ["O", 0.9973, 0.7759, 0.8493], ["Hf", 0.0047, 0.4306, 0.8881], ["O", 0.6479, 0.2489, 0.7939], ["O", 0.817, 0.6381, 0.6353], ["O", 0.4513, 0.1152, 0.7461], ["O", 0.045, 0.9837, 0.7981], ["O", 0.2891, 0.401, 0.8201], ["O", 0.0344, 0.3354, 0.684], ["O", 0.3289, 0.1593, 0.8004], ["O", 0.7533, 0.6151, 0.6885], ["O", 0.6924, 0.8226, 0.6372], ["O", 0.9324, 0.4398, 0.8079], ["O", 0.4507, 0.316, 0.8574], ["O", 0.7039, 0.4891, 0.8454], ["Sn", 0.5024, 0.8293, 0.9395], ["O", 0.7055, 0.0704, 0.7587], ["O", 0.2207, 0.5928, 0.7908], ["O", 0.2961, 0.9574, 0.6857], ["O", 0.9573, 0.4746, 0.9609], ["O", 0.316, 0.1747, 0.6365], ["O", 0.8413, 0.9333, 0.7636], ["O", 0.3475, 0.3577, 0.9112], ["O", 0.0597, 0.3422, 0.8579], ["O", 0.5299, 0.4513, 0.7961], ["Sn", 0.8405, 0.7909, 0.6621], ["Sn", 0.1525, 0.493, 0.6591], ["O", 0.2821, 0.8757, 0.8476], ["Sn", 0.6725, 0.4501, 0.66], ["O", 0.1181, 0.1044, 0.9121], ["Sn", 0.1268, 0.4639, 0.8251], ["Sn", 0.2277, 0.4528, 0.7635], ["O", 0.3064, 0.6646, 0.6347], ["Sn", 0.8302, 0.2642, 0.7839], ["O", 0.3263, 0.654, 0.8396], ["Sn", 0.4893, 0.331, 0.9379], ["O", 0.5172, 0.4833, 0.6357], ["O", 0.2023, 0.1734, 0.6867], ["Hf", 0.1489, 0.9335, 0.8284], ["O", 0.6606, 0.4663, 0.9128], ["Hf", 0.1769, 0.1985, 0.8051], ["O", 0.3116, 0.8065, 0.734], ["O", 0.7128, 0.0903, 0.6994], ["O", 0.5606, 0.8315, 0.7354], ["Hf", 0.2976, 0.483, 0.9362], ["O", 0.0901, 0.3598, 0.9169], ["O", 0.0655, 0.312, 0.7896], ["Hf", 0.37, 0.6633, 0.7126], ["Hf", 0.8411, 0.5292, 0.9394], ["Hf", 0.1308, 0.1416, 0.7259], ["O", 0.6176, 0.4331, 0.7482], ["Sn", 0.1378, 0.7493, 0.8812], ["O", 0.1023, 0.9565, 0.7377], ["Sn", 0.6319, 0.3487, 0.8788], ["O", 0.4523, 0.4655, 0.9609], ["O", 0.7918, 0.9081, 0.6878], ["O", 0.8541, 0.3596, 0.7446], ["O", 0.4587, 0.6424, 0.9164], ["O", 0.972, 0.5997, 0.9039], ["Hf", 0.7935, 0.531, 0.7247], ["Sn", 0.8918, 0.5835, 0.8274], ["Sn", 0.7662, 0.9684, 0.7264], ["O", 0.8216, 0.1312, 0.6381], ["O", 0.0265, 0.8479, 0.6837], ["Sn", 0.6068, 0.6038, 0.7668], ["O", 0.8135, 0.1122, 0.8114], ["O", 0.6705, 0.3133, 0.6343], ["O", 0.9576, 0.1483, 0.7259], ["O", 0.1542, 0.827, 0.96], ["O", 0.8501, 0.6624, 0.7931], ["Sn", 0.2827, 0.1892, 0.8845], ["O", 0.1981, 0.9332, 0.8991], ["O", 0.1675, 0.3217, 0.9648], ["O", 0.4791, 0.9729, 0.9594], ["O", 0.4269, 0.5641, 0.7475], ["O", 0.0253, 0.0163, 0.9617], ["O", 0.6577, 0.357, 0.9606], ["O", 0.771, 0.7032, 0.7412], ["O", 0.7964, 0.3255, 0.8843], ["Sn", 0.49, 0.9641, 0.7492], ["O", 0.0089, 0.5012, 0.6362], ["Sn", 0.4241, 0.7024, 0.8786], ["O", 0.1826, 0.5153, 0.7293], ["Sn", 0.1513, 0.8093, 0.7123], ["O", 0.7948, 0.4093, 0.6924], ["O", 0.2183, 0.6243, 0.8935], ["Sn", 0.3533, 0.3564, 0.6621], ["O", 0.4972, 0.8834, 0.8983], ["O", 0.0477, 0.5766, 0.8511], ["O", 0.8399, 0.6717, 0.9614], ["O", 0.4925, 0.8273, 0.6817], ["O", 0.5168, 0.9756, 0.6358], ["Hf", 0.5029, 0.2621, 0.7755], ["Sn", 0.1761, 0.0085, 0.6592], ["O", 0.552, 0.6456, 0.8604], ["Sn", 0.6785, 0.9756, 0.6606], ["O", 0.996, 0.9628, 0.6374], ["Sn", 0.1674, 0.9838, 0.9392], ["O", 0.331, 0.5141, 0.6821], ["O", 0.4598, 0.1967, 0.903], ["O", 0.6586, 0.8334, 0.9597], ["O", 0.2056, 0.6771, 0.6863], ["O", 0.2352, 0.267, 0.7589], ["O", 0.1735, 0.8295, 0.7954], ["O", 0.9907, 0.6816, 0.7372], ["O", 0.8546, 0.1552, 0.96], ["O", 0.2031, 0.8687, 0.6339], ["Sn", 0.9543, 0.8235, 0.7665], ["O", 0.5023, 0.3556, 0.6847], ["Sn", 0.6993, 0.9338, 0.7926], ["Sn", 0.4971, 0.4902, 0.8353], ["O", 0.3321, 0.6521, 0.9611], ["O", 0.1737, 0.1156, 0.8473], ["O", 0.2003, 0.3578, 0.6366]]}, "structure_after_r2scan": {"lattice_angstrom": [[9.567, 5.524, 0.0], [-9.567, 5.524, 0.0], [0.0, 0.0, 47.001]], "sites_fractional": [["Ga", 0.0016, 0.5013, 0.598], ["Ga", 0.1697, 0.8365, 0.5951], ["Ga", 0.9987, 0.9984, 0.5972], ["Ga", 0.1701, 0.3352, 0.5974], ["Ga", 0.3333, 0.6674, 0.5956], ["Ga", 0.3371, 0.1708, 0.5967], ["Ga", 0.5044, 0.5011, 0.5965], ["Ga", 0.6712, 0.8314, 0.5974], ["Ga", 0.5078, 0.0038, 0.5957], ["Ga", 0.6695, 0.3326, 0.5968], ["Ga", 0.8348, 0.6634, 0.5961], ["Ga", 0.8342, 0.1658, 0.5997], ["N", 0.1676, 0.669, 0.5825], ["N", 0.34, 0.0052, 0.5831], ["N", 0.1662, 0.1661, 0.584], ["N", 0.3369, 0.5018, 0.5834], ["N", 0.5043, 0.8329, 0.5837], ["N", 0.502, 0.3338, 0.5828], ["N", 0.6697, 0.6669, 0.583], ["N", 0.8348, 0.9999, 0.5838], ["N", 0.6722, 0.168, 0.5831], ["N", 0.8362, 0.4995, 0.583], ["N", 0.0006, 0.833, 0.5833], ["N", 0.0016, 0.3321, 0.5847], ["Ga", 0.1661, 0.6664, 0.5415], ["Ga", 0.3348, 0.0013, 0.5416], ["Ga", 0.1663, 0.1667, 0.5421], ["Ga", 0.3338, 0.5001, 0.5418], ["Ga", 0.5009, 0.8332, 0.5418], ["Ga", 0.5005, 0.3333, 0.5417], ["Ga", 0.667, 0.667, 0.5416], ["Ga", 0.8335, 0.0006, 0.5422], ["Ga", 0.6682, 0.1673, 0.5418], ["Ga", 0.834, 0.4999, 0.5418], ["Ga", 0.9997, 0.8332, 0.5416], ["Ga", 0.9996, 0.3327, 0.5427], ["N", 0.0, 0.5, 0.5281], ["N", 0.1667, 0.8333, 0.5281], ["N", 0.0, 0.0, 0.5281], ["N", 0.1667, 0.3333, 0.5281], ["N", 0.3333, 0.6667, 0.5281], ["N", 0.3333, 0.1667, 0.5281], ["N", 0.5, 0.5, 0.5281], ["N", 0.6667, 0.8333, 0.5281], ["N", 0.5, 0.0, 0.5281], ["N", 0.6667, 0.3333, 0.5281], ["N", 0.8333, 0.6667, 0.5281], ["N", 0.8333, 0.1667, 0.5281], ["Ga", 0.0, 0.5, 0.4864], ["Ga", 0.1667, 0.8333, 0.4864], ["Ga", 0.0, 0.0, 0.4864], ["Ga", 0.1667, 0.3333, 0.4864], ["Ga", 0.3333, 0.6667, 0.4864], ["Ga", 0.3333, 0.1667, 0.4864], ["Ga", 0.5, 0.5, 0.4864], ["Ga", 0.6667, 0.8333, 0.4864], ["Ga", 0.5, 0.0, 0.4864], ["Ga", 0.6667, 0.3333, 0.4864], ["Ga", 0.8333, 0.6667, 0.4864], ["Ga", 0.8333, 0.1667, 0.4864], ["N", 0.1667, 0.6667, 0.4728], ["N", 0.3333, 1.0, 0.4728], ["N", 0.1667, 0.1667, 0.4728], ["N", 0.3333, 0.5, 0.4728], ["N", 0.5, 0.8333, 0.4728], ["N", 0.5, 0.3333, 0.4728], ["N", 0.6667, 0.6667, 0.4728], ["N", 0.8333, 1.0, 0.4728], ["N", 0.6667, 0.1667, 0.4728], ["N", 0.8333, 0.5, 0.4728], ["N", 0.0, 0.8333, 0.4728], ["N", 1.0, 0.3333, 0.4728], ["Ga", 0.1667, 0.6667, 0.4312], ["Ga", 0.3333, 1.0, 0.4312], ["Ga", 0.1667, 0.1667, 0.4312], ["Ga", 0.3333, 0.5, 0.4312], ["Ga", 0.5, 0.8333, 0.4312], ["Ga", 0.5, 0.3333, 0.4312], ["Ga", 0.6667, 0.6667, 0.4312], ["Ga", 0.8333, 1.0, 0.4312], ["Ga", 0.6667, 0.1667, 0.4312], ["Ga", 0.8333, 0.5, 0.4312], ["Ga", 0.0, 0.8333, 0.4312], ["Ga", 1.0, 0.3333, 0.4312], ["N", 0.0, 0.5, 0.4176], ["N", 0.1667, 0.8333, 0.4176], ["N", 0.0, 0.0, 0.4176], ["N", 0.1667, 0.3333, 0.4176], ["N", 0.3333, 0.6667, 0.4176], ["N", 0.3333, 0.1667, 0.4176], ["N", 0.5, 0.5, 0.4176], ["N", 0.6667, 0.8333, 0.4176], ["N", 0.5, 0.0, 0.4176], ["N", 0.6667, 0.3333, 0.4176], ["N", 0.8333, 0.6667, 0.4176], ["N", 0.8333, 0.1667, 0.4176], ["Ga", 0.0, 0.5, 0.3759], ["Ga", 0.1667, 0.8333, 0.3759], ["Ga", 0.0, 0.0, 0.3759], ["Ga", 0.1667, 0.3333, 0.3759], ["Ga", 0.3333, 0.6667, 0.3759], ["Ga", 0.3333, 0.1667, 0.3759], ["Ga", 0.5, 0.5, 0.3759], ["Ga", 0.6667, 0.8333, 0.3759], ["Ga", 0.5, 0.0, 0.3759], ["Ga", 0.6667, 0.3333, 0.3759], ["Ga", 0.8333, 0.6667, 0.3759], ["Ga", 0.8333, 0.1667, 0.3759], ["N", 0.1667, 0.6667, 0.3623], ["N", 0.3333, 1.0, 0.3623], ["N", 0.1667, 0.1667, 0.3623], ["N", 0.3333, 0.5, 0.3623], ["N", 0.5, 0.8333, 0.3623], ["N", 0.5, 0.3333, 0.3623], ["N", 0.6667, 0.6667, 0.3623], ["N", 0.8333, 1.0, 0.3623], ["N", 0.6667, 0.1667, 0.3623], ["N", 0.8333, 0.5, 0.3623], ["N", 0.0, 0.8333, 0.3623], ["N", 1.0, 0.3333, 0.3623], ["H", 0.3333, 1.0, 0.3406], ["H", 0.1667, 0.1667, 0.3406], ["H", 0.3333, 0.5, 0.3406], ["H", 0.5, 0.8333, 0.3406], ["H", 0.6667, 0.6667, 0.3406], ["H", 0.6667, 0.1667, 0.3406], ["H", 0.8333, 0.5, 0.3406], ["H", 0.0, 0.8333, 0.3406], ["H", 1.0, 0.3333, 0.3406], ["Ga", 0.9944, 0.4978, 0.999], ["Ga", 0.1631, 0.8324, 0.9989], ["Ga", 0.9973, 0.999, 0.0011], ["Ga", 0.1645, 0.3325, 0.0043], ["Ga", 0.3301, 0.6673, 0.001], ["Ga", 0.3317, 0.1655, 0.0004], ["Ga", 0.4953, 0.5, 0.0004], ["Ga", 0.6633, 0.8335, 0.9983], ["Ga", 0.4958, 0.9968, 0.9981], ["Ga", 0.6659, 0.3355, 0.0], ["Ga", 0.8315, 0.6696, 0.0008], ["Ga", 0.8307, 0.1652, 0.9989], ["N", 0.1619, 0.6657, 0.0128], ["N", 0.331, 0.9991, 0.0131], ["N", 0.1663, 0.1649, 0.0146], ["N", 0.3313, 0.5013, 0.0148], ["N", 0.4976, 0.833, 0.0138], ["N", 0.4971, 0.3328, 0.0133], ["N", 0.6622, 0.6663, 0.0131], ["N", 0.8307, 0.9988, 0.0133], ["N", 0.664, 0.1663, 0.012], ["N", 0.8304, 0.5009, 0.0141], ["N", 0.999, 0.8346, 0.0141], ["N", 0.9957, 0.3328, 0.014], ["Ga", 0.1656, 0.6666, 0.0547], ["Ga", 0.3333, 0.9995, 0.0547], ["Ga", 0.1669, 0.1657, 0.0558], ["Ga", 0.334, 0.5011, 0.0559], ["Ga", 0.5003, 0.8338, 0.0549], ["Ga", 0.4998, 0.3333, 0.0551], ["Ga", 0.6662, 0.6672, 0.0548], ["Ga", 0.8326, 0.9996, 0.0548], ["Ga", 0.6661, 0.1662, 0.0543], ["Ga", 0.8331, 0.5002, 0.0552], ["Ga", 0.0003, 0.8335, 0.0553], ["Ga", 0.9983, 0.3334, 0.0553], ["N", 0.0, 0.5, 0.0689], ["N", 0.1667, 0.8333, 0.0689], ["N", 0.0, 0.0, 0.0689], ["N", 0.1667, 0.3333, 0.0689], ["N", 0.3333, 0.6667, 0.0689], ["N", 0.3333, 0.1667, 0.0689], ["N", 0.5, 0.5, 0.0689], ["N", 0.6667, 0.8333, 0.0689], ["N", 0.5, 0.0, 0.0689], ["N", 0.6667, 0.3333, 0.0689], ["N", 0.8333, 0.6667, 0.0689], ["N", 0.8333, 0.1667, 0.0689], ["Ga", 0.0, 0.5, 0.1105], ["Ga", 0.1667, 0.8333, 0.1105], ["Ga", 0.0, 0.0, 0.1105], ["Ga", 0.1667, 0.3333, 0.1105], ["Ga", 0.3333, 0.6667, 0.1105], ["Ga", 0.3333, 0.1667, 0.1105], ["Ga", 0.5, 0.5, 0.1105], ["Ga", 0.6667, 0.8333, 0.1105], ["Ga", 0.5, 0.0, 0.1105], ["Ga", 0.6667, 0.3333, 0.1105], ["Ga", 0.8333, 0.6667, 0.1105], ["Ga", 0.8333, 0.1667, 0.1105], ["N", 0.1667, 0.6667, 0.1241], ["N", 0.3333, 1.0, 0.1241], ["N", 0.1667, 0.1667, 0.1241], ["N", 0.3333, 0.5, 0.1241], ["N", 0.5, 0.8333, 0.1241], ["N", 0.5, 0.3333, 0.1241], ["N", 0.6667, 0.6667, 0.1241], ["N", 0.8333, 1.0, 0.1241], ["N", 0.6667, 0.1667, 0.1241], ["N", 0.8333, 0.5, 0.1241], ["N", 0.0, 0.8333, 0.1241], ["N", 1.0, 0.3333, 0.1241], ["Ga", 0.1667, 0.6667, 0.1658], ["Ga", 0.3333, 1.0, 0.1658], ["Ga", 0.1667, 0.1667, 0.1658], ["Ga", 0.3333, 0.5, 0.1658], ["Ga", 0.5, 0.8333, 0.1658], ["Ga", 0.5, 0.3333, 0.1658], ["Ga", 0.6667, 0.6667, 0.1658], ["Ga", 0.8333, 1.0, 0.1658], ["Ga", 0.6667, 0.1667, 0.1658], ["Ga", 0.8333, 0.5, 0.1658], ["Ga", 0.0, 0.8333, 0.1658], ["Ga", 1.0, 0.3333, 0.1658], ["N", 0.0, 0.5, 0.1794], ["N", 0.1667, 0.8333, 0.1794], ["N", 0.0, 0.0, 0.1794], ["N", 0.1667, 0.3333, 0.1794], ["N", 0.3333, 0.6667, 0.1794], ["N", 0.3333, 0.1667, 0.1794], ["N", 0.5, 0.5, 0.1794], ["N", 0.6667, 0.8333, 0.1794], ["N", 0.5, 0.0, 0.1794], ["N", 0.6667, 0.3333, 0.1794], ["N", 0.8333, 0.6667, 0.1794], ["N", 0.8333, 0.1667, 0.1794], ["Ga", 0.0, 0.5, 0.221], ["Ga", 0.1667, 0.8333, 0.221], ["Ga", 0.0, 0.0, 0.221], ["Ga", 0.1667, 0.3333, 0.221], ["Ga", 0.3333, 0.6667, 0.221], ["Ga", 0.3333, 0.1667, 0.221], ["Ga", 0.5, 0.5, 0.221], ["Ga", 0.6667, 0.8333, 0.221], ["Ga", 0.5, 0.0, 0.221], ["Ga", 0.6667, 0.3333, 0.221], ["Ga", 0.8333, 0.6667, 0.221], ["Ga", 0.8333, 0.1667, 0.221], ["N", 0.1667, 0.6667, 0.2346], ["N", 0.3333, 1.0, 0.2346], ["N", 0.1667, 0.1667, 0.2346], ["N", 0.3333, 0.5, 0.2346], ["N", 0.5, 0.8333, 0.2346], ["N", 0.5, 0.3333, 0.2346], ["N", 0.6667, 0.6667, 0.2346], ["N", 0.8333, 1.0, 0.2346], ["N", 0.6667, 0.1667, 0.2346], ["N", 0.8333, 0.5, 0.2346], ["N", 0.0, 0.8333, 0.2346], ["N", 1.0, 0.3333, 0.2346], ["H", 0.3333, 1.0, 0.2563], ["H", 0.1667, 0.1667, 0.2563], ["H", 0.3333, 0.5, 0.2563], ["H", 0.5, 0.8333, 0.2563], ["H", 0.6667, 0.6667, 0.2563], ["H", 0.6667, 0.1667, 0.2563], ["H", 0.8333, 0.5, 0.2563], ["H", 0.0, 0.8333, 0.2563], ["H", 1.0, 0.3333, 0.2563], ["Sn", 0.3093, 0.8069, 0.8099], ["Sn", 0.8723, 0.3052, 0.705], ["Hf", 0.0162, 0.1896, 0.9406], ["O", 0.3362, 0.1637, 0.959], ["O", 0.488, 0.9301, 0.7898], ["Hf", 0.3448, 0.8497, 0.6566], ["O", 0.6158, 0.7565, 0.7983], ["O", 0.99, 0.7928, 0.8504], ["Hf", 0.0117, 0.4501, 0.8886], ["O", 0.652, 0.273, 0.7937], ["O", 0.8192, 0.6492, 0.6358], ["O", 0.457, 0.139, 0.7455], ["O", 0.047, 0.0077, 0.7981], ["O", 0.2938, 0.4239, 0.8201], ["O", 0.041, 0.3544, 0.6853], ["O", 0.3355, 0.1883, 0.7997], ["O", 0.7492, 0.6311, 0.6886], ["O", 0.6929, 0.8323, 0.6375], ["O", 0.9344, 0.4624, 0.8072], ["O", 0.4542, 0.3303, 0.8578], ["O", 0.7067, 0.5069, 0.846], ["Sn", 0.5021, 0.8349, 0.9396], ["O", 0.7081, 0.0916, 0.7579], ["O", 0.2217, 0.616, 0.79], ["O", 0.2986, 0.9726, 0.6853], ["O", 0.9619, 0.4874, 0.9607], ["O", 0.3177, 0.1852, 0.6363], ["O", 0.842, 0.9523, 0.7638], ["O", 0.3532, 0.3651, 0.9116], ["O", 0.068, 0.3684, 0.8573], ["O", 0.5384, 0.4754, 0.7962], ["Sn", 0.8416, 0.8044, 0.6618], ["Sn", 0.1572, 0.5059, 0.6588], ["O", 0.278, 0.8983, 0.8461], ["Sn", 0.6727, 0.4643, 0.6596], ["O", 0.1209, 0.1166, 0.912], ["Sn", 0.1319, 0.4901, 0.8246], ["Sn", 0.2308, 0.4746, 0.7633], ["O", 0.3101, 0.6771, 0.6348], ["Sn", 0.8333, 0.2871, 0.7832], ["O", 0.3281, 0.6829, 0.8387], ["Sn", 0.4943, 0.3377, 0.9382], ["O", 0.5181, 0.4936, 0.6356], ["O", 0.204, 0.1867, 0.6862], ["Hf", 0.1389, 0.9501, 0.8293], ["O", 0.6632, 0.4771, 0.9129], ["Hf", 0.1811, 0.2219, 0.8048], ["O", 0.315, 0.8271, 0.7338], ["O", 0.7141, 0.1069, 0.6991], ["O", 0.5653, 0.8517, 0.7351], ["Hf", 0.3012, 0.4878, 0.937], ["O", 0.0944, 0.374, 0.9166], ["O", 0.0689, 0.3352, 0.7897], ["Hf", 0.3757, 0.6811, 0.7122], ["Hf", 0.8439, 0.5408, 0.9399], ["Hf", 0.1356, 0.1627, 0.7253], ["O", 0.6219, 0.4575, 0.748], ["Sn", 0.1344, 0.7662, 0.8804], ["O", 0.1063, 0.9783, 0.7376], ["Sn", 0.6368, 0.3627, 0.8787], ["O", 0.4551, 0.4708, 0.9612], ["O", 0.7943, 0.9234, 0.6876], ["O", 0.8559, 0.3779, 0.7438], ["O", 0.4506, 0.6489, 0.9152], ["O", 0.9741, 0.6153, 0.904], ["Hf", 0.7958, 0.5517, 0.7241], ["Sn", 0.8915, 0.6027, 0.8269], ["Sn", 0.7709, 0.9868, 0.7259], ["O", 0.8239, 0.1432, 0.6383], ["O", 0.0272, 0.8605, 0.6836], ["Sn", 0.6135, 0.6294, 0.7673], ["O", 0.8128, 0.1344, 0.8108], ["O", 0.6705, 0.3236, 0.635], ["O", 0.961, 0.1651, 0.7259], ["O", 0.1522, 0.8358, 0.9598], ["O", 0.8502, 0.6876, 0.7935], ["Sn", 0.2877, 0.1987, 0.885], ["O", 0.2027, 0.9491, 0.8991], ["O", 0.1663, 0.3269, 0.9648], ["O", 0.4782, 0.977, 0.9596], ["O", 0.4319, 0.5867, 0.7482], ["O", 0.0243, 0.0256, 0.9615], ["O", 0.6625, 0.3645, 0.9607], ["O", 0.7775, 0.7256, 0.7414], ["O", 0.8028, 0.3421, 0.884], ["Sn", 0.495, 0.9873, 0.7472], ["O", 0.0112, 0.5103, 0.6363], ["Sn", 0.423, 0.7191, 0.8779], ["O", 0.1872, 0.5378, 0.7292], ["Sn", 0.1534, 0.8232, 0.7114], ["O", 0.7972, 0.4289, 0.6919], ["O", 0.2191, 0.6464, 0.8923], ["Sn", 0.3553, 0.3677, 0.6618], ["O", 0.5065, 0.8978, 0.8985], ["O", 0.0479, 0.5978, 0.8504], ["O", 0.8388, 0.6792, 0.9621], ["O", 0.4946, 0.844, 0.6817], ["O", 0.5185, 0.9873, 0.6354], ["Hf", 0.5084, 0.2862, 0.7747], ["Sn", 0.1767, 0.0208, 0.6588], ["O", 0.5481, 0.659, 0.86], ["Sn", 0.6797, 0.9875, 0.6601], ["O", 0.9966, 0.9732, 0.6373], ["Sn", 0.1677, 0.9946, 0.9396], ["O", 0.3354, 0.5283, 0.6824], ["O", 0.4668, 0.2063, 0.9024], ["O", 0.6567, 0.836, 0.9597], ["O", 0.209, 0.6927, 0.6863], ["O", 0.2375, 0.2892, 0.7585], ["O", 0.1604, 0.8452, 0.795], ["O", 0.9937, 0.7004, 0.7371], ["O", 0.8552, 0.1628, 0.9603], ["O", 0.2013, 0.8779, 0.6338], ["Sn", 0.961, 0.8457, 0.7664], ["O", 0.5039, 0.3681, 0.6849], ["Sn", 0.6996, 0.9571, 0.7917], ["Sn", 0.4989, 0.5032, 0.8355], ["O", 0.334, 0.6559, 0.9614], ["O", 0.1777, 0.136, 0.8474], ["O", 0.2017, 0.368, 0.6369]]}, "definitions": "The barrier for holes is the channel's valence edge less the insulator's, and that for electrons is the insulator's conduction edge less the channel's. By our own rule, the glass's valence edge passes over one filled level for every 20 anions, which in oxides usually puts it 0.2 to 0.7 eV under the highest, and with nitrogen can put it further. Its conduction edge passes over up to as many empty levels that are spread over fewer than ten atoms.", "run_times": ["r²SCAN and HSE06 on the channel's crystal (4 atoms): 11 s on 16 vCPUs (Intel Xeon).", "melt, quench and vibrations of the glass with PET-MAD, 6 runs (108 atoms): 1,080 to 2,006 s each on 4 vCPUs (AMD EPYC, Intel Xeon).", "r²SCAN relaxation of the glass in the DFT code, 6 runs (108 atoms): 212 to 473 s each on 16 vCPUs (Intel Xeon).", "levels of the glass in the DFT code, once with HSE06 and twice with dielectric-dependent PBE0, 6 runs (108 atoms): 682 to 1,866 s each on 16 vCPUs (Intel Xeon).", "melt and quench of the insulator on the channel with PET-MAD, 10 runs (288 atoms): 807 to 1,310 s each on 16 vCPUs (AMD EPYC, Intel Xeon).", "r²SCAN relaxation of the stack in the DFT code, 10 runs (378 atoms): 413 to 1,434 s each on 16 vCPUs (Intel Xeon)."]}